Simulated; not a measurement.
{"formula": "Sc4RhIr2", "space_group": "R-3m", "property": "optical response and colour of a metal", "method": {"name": "r²SCAN", "program": "dft", "known_error": "In our tests on 21 metals, its reflectance near 633 nm missed the measured one by 4 percentage points in the median, but by 19 to 28 in copper, TiN and AuAl₂, and in an earlier test by 38 in VN."}, "notes": ["The spectrum is that of independent particles, without local fields or spin–orbit coupling. The free electrons' damping isn't calculated, but taken as 0.1 eV. The transitions between bands are smeared by 0.1 eV, and their lifetimes, which would smooth peaks and dips, are left out.", "A reflectance is a flat surface's at normal incidence, and the colour is that of its mirror reflection in daylight. They and ε are means over polarisations. The film is free-standing and has that mean ε, and the sunlight is AM1.5G. The sphere is far smaller than the wavelength, and a value for a range is a mean over photon energy. The dip is the lowest clear local minimum from 390 to 750 nm, and its place is only rough.", "The lowest plasmon is taken as the first energy at which ε₁ rises through zero with an ε₂ under 2, or under 5 if that zero is sharp. The strongest peak of energy loss can lie far higher. Over 8 eV ε₁ often grazes zero, so the plasmon can be many eV wide, and another zero could have counted. Its energy hasn't been tested against measurement."], "structure": {"cell": {"a": 4.514, "c": 22.103}, "sites": [["Sc", "6c", 0, 0, 0.1269], ["Sc", "6c", 0, 0, 0.3778], ["Rh", "3a", 0, 0, 0], ["Ir", "6c", 0, 0, 0.2511]], "relaxed_in": "r²SCAN", "starting_structure": "a calculated one from the Alexandria database"}, "values": {"unscreened_plasma_energy_of_free_electrons_eV": 3.72, "least_unscreened_plasma_energy_over_polarisations_eV": 3.6, "polarisation_of_plasmon_and_onset": "none, as they are those of the mean ε", "lowest_plasmon_eV": 11.65, "interband_onset_eV": null, "reflectance_percent": {"450 nm": 39, "550 nm": 52, "633 nm": 59, "650 nm": 59}, "permittivity_at_633_nm": {"ε1": -4.3, "ε2": 21}, "dip_in_reflectance": {"wavelength_nm": 390, "reflectance_percent": 37}, "interband_ε2": {"0.5 eV": 31, "0.75 eV": 28, "1 eV": 33, "1.25 eV": 30, "1.5 eV": 30, "2 eV": 20, "3 eV": 10, "5 eV": 12}, "plasmonic_quality_−ε1/ε2_at_633_nm": 0.2, "colour_CIELAB": {"L*": 78, "a*": 2, "b*": 14, "C*": 15}, "sunlight_absorbed_by_an_opaque_piece_percent": 45, "daylight_through_a_10_nm_film_percent": 30, "width_of_hyperbolic_range_eV": 0.0, "absorption_of_a_small_sphere_in_water_um2_per_um3": {"400 to 700 nm": 18, "700 to 1350 nm": 4.7}, "mean_interband_ε2_from_800_to_2500_nm": 30}, "ground_state": {"method": "r²SCAN", "program": "dft", "energy_above_hull_meV_per_atom": 6, "magnetic_order": "none"}, "notes_on_the_results": {"notes": ["The free electrons' plasma energy is 3.72 eV (3.6 across c and 4.0 along c). The mean ε₁ first rises through zero at 0.72 eV, but with an ε₂ of 32 that is too damped to count as a plasmon. The lowest zero that is sharp, or has little loss, is the plasmon at 11.65 eV.", "Up to 8 eV, the mean ε₂ of the transitions between bands has a local peak of 16 at 4.5 eV. It is already over 1 at 0.3 eV, the lowest energy that is looked at, so no onset is given. A clear window, in which it stays under 1 just above the plasmon, is looked for only where the plasmon lies under 5 eV.", "At 633 nm, depending on the polarisation, it reflects 60% across c and 56% along c, a contrast of 5 points by the unrounded values.", "Between 0.5 and 5 eV, a small sphere of it in water absorbs with its most prominent peak at 2.50 eV, where its cross-section for each volume is 24 μm² per μm³ and ε is −0.63 + 10i for the polarisation that absorbs most. By 5 eV that cross-section has risen further, to 43. The sphere's plasmon needs ε₁ near −3.5 and a small ε₂.", "From 1.52 eV to 1.78 eV, ε₁ is negative for one polarisation and positive for another, and that is the widest of several such stretches. But to count as hyperbolic it has to be larger in size than ε₂ in both, and no such range is 0.05 eV wide. Within that stretch it comes nearest at 1.64 eV, where ε is −2.9 + 29i across c and 1.2 + 23i along c."]}, "run_times": {"this_property": ["r²SCAN single point with independent-particle optics (7 atoms, 500 k-points, 74 empty bands): 23 min on 4 vCPUs (AMD EPYC)."]}}